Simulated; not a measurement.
{"what": "The least recoil energy that knocks CuCl off a surface, as in sputtering and in the ion step of plasma atomic layer etching", "surface": "Cu(100), with half a layer of Cl in fourfold hollows (c(2×2))", "kick": "It's given to the group CuCl, led by its Cu, with ligands that it shared with its neighbours, along the outward normal. All its atoms get the same velocity, whereas a real collision usually hits one. Of a recoil of the Cu alone, only 64% would be the motion of the group as a whole, so its threshold could be quite different.", "series": "Other records change the material, its ending, the modifier, its coverage, the kicked atoms or the angle.", "method": "Born–Oppenheimer molecular dynamics in plane-wave PAW DFT, with r²SCAN in VASP, a cutoff of 400 eV and no dipole correction. It has a shifted 2×2 mesh, Gaussian smearing of 0.2 eV, whose free energy it follows, and the PAW files Cl and Cu.", "search": "The kicked atoms are given one common velocity, and the rest start still, at 0 K. Velocity Verlet moves them on VASP's forces, with no thermostat and a time step that keeps each move under about 0.1 Å. As bonds stretch, the electrons are solved again from spin-polarised starts, and a lower state is taken. A trial near the threshold then goes back to about where that state became the lower. The energy that it still gains is added to the outward motion of the kicked atoms and their ligands. A trial ends once the leading atom has turned back, or has come clear, with whatever it carries, by 2.5 Å more than the covalent radii's sum and at least 4 Å, or by 0.8 Å less once it's over the whole slab and pulled by under 0.2 eV/Å. One that does neither in 1.6 ps or 700 steps, or that nears the slab's next image, counts as not leaving. One that is clear counts as leaving if it has energy to spare. That is its kinetic energy along the normal, less the binding that remains and the numerical drift of the total energy, of which a hot molecule, or one with atoms that weren't kicked, is charged only its rise's share. The binding comes from the slab and the fragment calculated apart, each neutral and as it stands. Kicks are tried until one that takes it off and one that doesn't lie within 6%. That assumes that a stronger kick never does less, which can fail where the atom runs into others or can take them with it. Where that seemed likely, a weaker kick was tried too.", "limits": "This is one site and one direction, and counts only the first flight. What leaves is taken to be neutral, and the electrons stay in their lowest state that was found. Their total spin is free to change, which a real flight may be too quick for, and would then cost more. There are no vibrations, which would spread the threshold, and no spin–orbit coupling, which would lower it for a heavy open-shell atom. It isn't the ion energy at which sputtering begins, since an ion passes on only part of its energy, and that has to be turned outwards.", "check_against_measurements": "Three thresholds in r²SCAN were checked against electron-beam damage. A threshold's largest part is the energy to free an atom, which was checked by 24 elements' cohesive energies, without zero-point or spin–orbit terms. In r²SCAN those are a mean of 0.36 eV (6%) off, and the differences between elements 0.51 eV (25%), of which 94% have the right sign. The three thresholds meet the marks that were set beforehand, but those differences miss theirs, of 20%, so a comparison between elemental solids is rough. Cu's own cohesive energy is 3.86 eV, 10.7% over the measured one (Kittel, 2005). Its bonds to other elements weren't checked.", "slab": "Cu₆₄Cl₈, over 101 Å². The slab was cut from the bulk crystal, with 4 atomic layers. The lowest 2 are held at the bulk's places. Its lattice is r²SCAN+rVV10's, from our DFT code. Its free atoms were relaxed in r²SCAN in VASP, to a largest force of 0.01 eV/Å.", "threshold_in_r²SCAN": {"eV": 6.06, "between_eV": [5.9, 6.222], "found": "as the middle of those two kicks, to within 2.7%", "the_Cu_leaves_just_above_it_as": "CuCl", "ratio_to_the_frozen_removal_energy": 1.33}, "the_kicked_atoms": {"about": "In r²SCAN, before the kick. Bonds are judged by distance, up to 1.25 times the covalent radii's sum, but none is counted between a compound's cations, and only one for an H on a non-metal. Bader's charges scatter by about 0.1 e between like atoms.", "kicked_mass_Da": 99.0, "depth_of_the_Cu_under_the_highest_atom_Å": 1.66, "bonds_to_the_rest_Å": {"Cu–Cu": [2.52, 2.52, 2.52, 2.52, 2.52, 2.52, 2.55, 2.55], "Cu–Cl": [2.44], "Cl–Cu": [2.44, 2.44, 2.44]}, "bonds_within_the_group_Å": {"Cu–Cl": [2.44]}, "in_the_way": "Going straight, a kicked Cu would pass 1.78 Å from Cl 64. They're 2.44 Å apart at rest, and their covalent radii sum to 2.34. So it probably has to squeeze past, and the threshold may not be a measure of its bonds alone.", "Bader_charges_e": {"the_kicked_Cu": 0.25, "the_whole_group": -0.28, "mean_of_the_atoms_that_hold_it": {"Cl": -0.53, "Cu": 0.15}}}, "frozen_removal_energy": {"about": "The energy to take the kicked atoms far away with every atom frozen, theirs and the slab's, as single points on the r²SCAN structure. The slab and the free atoms are each neutral, and each the lowest that a few starting spins led to. The other methods start from r²SCAN's electronic states, and only rVV10 has long-range dispersion. Nothing relaxes, so it's more than a desorption energy.", "eV": {"r²SCAN": 4.55, "r²SCAN+rVV10": 5.03, "PBEsol": 4.82, "RPBE": 2.75}, "the_methods": "agree that it costs energy", "spread_eV": 2.27, "spread_%_of_r²SCAN's": 50.0, "moments_in_r²SCAN_μB": {"free CuCl": 0, "the slab that is left": 0.0}}, "trials_in_r²SCAN": [{"kick_eV": 5.9, "outcome": "the Cu turned back", "after_fs": 447, "steps_calculated": 117, "highest_rise_of_the_group's_centre_Å": 5.29, "drift_of_the_total_energy_%_of_the_kick": -1.9}, {"kick_eV": 6.222, "outcome": "CuCl leaves", "after_fs": 326, "steps_calculated": 90, "highest_rise_of_the_group's_centre_Å": 5.75, "kinetic_energy_along_the_normal_eV": 0.25, "binding_that_remains_eV": 0.11, "spare_eV": 0.22, "drift_of_the_total_energy_%_of_the_kick": -1.9}, {"kick_eV": 6.273, "outcome": "CuCl leaves", "after_fs": 308, "steps_calculated": 86, "highest_rise_of_the_group's_centre_Å": 5.77, "kinetic_energy_along_the_normal_eV": 0.4, "binding_that_remains_eV": 0.11, "spare_eV": 0.37, "drift_of_the_total_energy_%_of_the_kick": -1.8}, {"kick_eV": 6.669, "outcome": "CuCl leaves", "after_fs": 243, "steps_calculated": 73, "highest_rise_of_the_group's_centre_Å": 5.61, "kinetic_energy_along_the_normal_eV": 1.21, "binding_that_remains_eV": 0.11, "spare_eV": 1.18, "drift_of_the_total_energy_%_of_the_kick": -1.2}], "the_slowest_flight_that_left": {"about": "In r²SCAN, after the kick of 6.222 eV. The rise, the kinetic energy and the pull are along the normal, for the centre of mass of the kicked atoms with any ligands that hung on them, less any that have broken away. Their moment is that within the PAW spheres, which hold only part of it.", "columns": ["fs", "rise_Å", "kinetic_energy_eV", "the_cell's_potential_energy_eV", "pull_back_eV_per_Å", "moment_μB"], "rows": [[15.7, 0.53, 5.48, 0.71, 2.22, 0.0], [32.33, 1.05, 4.32, 1.44, 1.92, 0.0], [49.31, 1.52, 3.72, 1.65, 0.87, 0.0], [70.59, 2.07, 3.29, 2.57, 0.73, 0.0], [88.41, 2.51, 2.92, 2.72, 0.83, 0.0], [111.53, 3.04, 2.44, 3.21, 0.83, 0.0], [134.57, 3.52, 2.01, 3.12, 0.93, 0.0], [162.53, 4.04, 1.53, 3.47, 0.92, 0.0], [194.78, 4.54, 1.0, 3.83, 1.24, 0.0], [236.71, 5.04, 0.51, 4.44, 0.74, 0.0], [294.49, 5.53, 0.28, 4.62, 0.22, 0.0]], "hardest_pull_eV_per_Å": 2.41, "at_a_rise_of_Å": 0.71, "as_CuCl_comes_clear": {"angle_from_the_normal_deg": 20, "kinetic_energy_of_its_sideways_motion_eV": 0.03, "kinetic_energy_of_its_rotation_and_vibration_eV": 0.43, "kinetic_energy_of_the_slab_eV": 1.05, "largest_move_of_an_atom_of_the_slab_Å": 3.4}}, "tests_of_the_method": {"The frozen removal energy in r²SCAN on a shifted 4×4 mesh": {"eV": 4.56, "difference_eV": 0.01, "difference_%": 0.2}, "The whole search in r²SCAN with half the time step": {"eV": 6.05, "difference_eV": -0.01, "difference_%": -0.2, "between_eV": [5.889, 6.213], "note": "The kicks that were tried don't resolve this difference."}, "The whole search in r²SCAN in a cell of twice the area, which may have fewer k-points": {"eV": 6.38, "difference_eV": 0.32, "difference_%": 5.3, "between_eV": [6.213, 6.555], "note": "The kicks that were tried don't resolve this difference."}}, "structure": {"about": "In Å, with atoms counted from 0.", "cell": [[10.07, 0.0, 0.0], [0.0, 10.07, 0.0], [0.0, 0.0, 21.0]], "symbols": ["Cu", "Cu", "Cu", "Cu", "Cu", "Cu", "Cu", "Cu", "Cu", "Cu", "Cu", "Cu", "Cu", "Cu", "Cu", "Cu", "Cu", "Cu", "Cu", "Cu", "Cu", "Cu", "Cu", "Cu", "Cu", "Cu", "Cu", "Cu", "Cu", "Cu", "Cu", "Cu", "Cu", "Cu", "Cu", "Cu", "Cu", "Cu", "Cu", "Cu", "Cu", "Cu", "Cu", "Cu", "Cu", "Cu", "Cu", "Cu", "Cu", "Cu", "Cu", "Cu", "Cu", "Cu", "Cu", "Cu", "Cu", "Cu", "Cu", "Cu", "Cu", "Cu", "Cu", "Cu", "Cl", "Cl", "Cl", "Cl", "Cl", "Cl", "Cl", "Cl"], "positions": [[1.259, 1.259, 2.0], [1.259, 3.776, 2.0], [1.259, 6.294, 2.0], [1.259, 8.811, 2.0], [3.776, 1.259, 2.0], [3.776, 3.776, 2.0], [3.776, 6.294, 2.0], [3.776, 8.811, 2.0], [6.294, 1.259, 2.0], [6.294, 3.776, 2.0], [6.294, 6.294, 2.0], [6.294, 8.811, 2.0], [8.811, 1.259, 2.0], [8.811, 3.776, 2.0], [8.811, 6.294, 2.0], [8.811, 8.811, 2.0], [2.518, 2.518, 3.78], [2.518, 5.035, 3.78], [2.518, 7.552, 3.78], [2.518, 0.0, 3.78], [5.035, 2.518, 3.78], [5.035, 5.035, 3.78], [5.035, 7.552, 3.78], [5.035, 0.0, 3.78], [7.552, 2.518, 3.78], [7.552, 5.035, 3.78], [7.552, 7.552, 3.78], [7.552, 0.0, 3.78], [0.0, 2.518, 3.78], [0.0, 5.035, 3.78], [0.0, 7.552, 3.78], [0.0, 0.0, 3.78], [3.776, 3.776, 5.62], [3.776, 6.294, 5.586], [3.776, 8.811, 5.619], [3.776, 1.259, 5.586], [6.293, 3.777, 5.586], [6.294, 6.294, 5.619], [6.293, 8.812, 5.586], [6.294, 1.259, 5.619], [8.811, 3.777, 5.619], [8.811, 6.294, 5.586], [8.811, 8.812, 5.619], [8.811, 1.259, 5.586], [1.259, 3.777, 5.586], [1.259, 6.294, 5.62], [1.258, 8.812, 5.586], [1.258, 1.259, 5.619], [5.035, 5.035, 7.406], [5.035, 7.553, 7.405], [5.035, 0.0, 7.406], [5.035, 2.518, 7.405], [7.552, 5.035, 7.405], [7.553, 7.553, 7.405], [7.552, 0.0, 7.405], [7.552, 2.518, 7.405], [0.0, 5.035, 7.406], [0.0, 7.553, 7.405], [0.0, 0.0, 7.406], [0.0, 2.518, 7.405], [2.517, 5.035, 7.405], [2.517, 7.553, 7.405], [2.517, 0.0, 7.405], [2.517, 2.518, 7.405], [6.294, 6.295, 9.069], [6.294, 1.26, 9.069], [8.811, 8.811, 9.069], [8.811, 3.776, 9.068], [1.259, 6.295, 9.068], [1.259, 1.26, 9.069], [3.775, 8.812, 9.068], [3.776, 3.776, 9.068]], "held_atoms": [0, 1, 2, 3, 4, 5, 6, 7, 8, 9, 10, 11, 12, 13, 14, 15, 16, 17, 18, 19, 20, 21, 22, 23, 24, 25, 26, 27, 28, 29, 30, 31], "kicked_atoms": [48, 71], "direction_of_the_kick": [0, 0, 1], "moves_of_over_0.2_Å_by_the_end_of_the_trial_at_6.222_eV": {"Cu 48": [-0.18, -0.18, 5.7], "Cu 49": [0.05, -0.48, 0.13], "Cu 51": [-0.05, 0.61, 0.15], "Cu 52": [-0.48, 0.05, 0.13], "Cu 60": [0.61, -0.05, 0.15], "Cl 64": [-2.4, -2.4, 0.21], "Cl 66": [-0.22, -0.22, 0.0], "Cl 67": [-0.36, 0.34, 0.0], "Cl 69": [0.14, 0.14, -0.03], "Cl 70": [0.34, -0.36, 0.0], "Cl 71": [0.68, 0.68, 5.86]}}, "run_times": ["r²SCAN relaxation in VASP, 2 runs (72 to 144 atoms): 1,958 to 2,553 s each on 32 vCPUs (AMD EPYC).", "single point in VASP (r²SCAN), 11 runs (70 to 142 atoms): 273 to 2,779 s each on 32 vCPUs (AMD EPYC, Intel Xeon).", "single points of a free atom or molecule in VASP, in several spin states (r²SCAN), 8 runs (2 to 3 atoms): 63 to 281 s each on 16 vCPUs (AMD EPYC, Intel Xeon).", "a leg of a r²SCAN trajectory in VASP, 38 runs (72 to 144 atoms): 818 to 12,657 s each on 32 vCPUs (AMD EPYC, Intel Xeon).", "single points in VASP (r²SCAN, r²SCAN+rVV10, PBEsol, RPBE), 2 runs (70 to 72 atoms): 589 to 717 s each on 32 vCPUs (AMD EPYC).", "single points of a free atom or molecule in VASP, in several spin states (r²SCAN, r²SCAN+rVV10, PBEsol, RPBE) (2 atoms): 386 s on 16 vCPUs (AMD EPYC).", "r²SCAN single point in VASP, with Bader's charges by critic2 (72 atoms): 479 s on 32 vCPUs (AMD EPYC)."]}